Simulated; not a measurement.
{"formula": "Tl2PtU3O12", "space_group": "R-3m", "property": "effective masses", "method": {"name": "r²SCAN without spin–orbit coupling or phonons, as the bare bands' conductivity masses, averaged over each edge's carriers at 300 K", "program": "The DFT code and BoltzTraP2 26.3.1"}, "notes": ["A carrier's mass is the harmonic mean over directions.", "The distance to the next band is the least at one k-point, among the states within 0.1 eV of the edge.", "A density-of-states mass gives the effective density of states at 300 K, and can lie under the conductivity mass where a band isn't parabolic.", "In reality an actinide's 5f bands are much changed by spin–orbit coupling and by correlation, which are left out, so the figures for any edge that is made of them are only a rough guide.", "Coordinates of k are in the reciprocal axes of the conventional cell.", "The remaining notes are on the crystal's structure and ground state.", "Where empty 5f levels set the gap, that in r²SCAN can be far narrower than a hybrid functional's, and we haven't tested it against measurement.", "With spin–orbit coupling a gap in r²SCAN is usually too narrow, so it needn't be nearer the real one than the gap without."], "caution": "Some of these results are doubtful; see the notes after them.", "values": {"electron_mass_mₑ": 19, "electron_masses_by_direction_mₑ": {"in the ab plane": 15, "along c": 37}, "electron_density_of_states_mass_mₑ": 10, "effective_density_of_conduction_states_at_300_K_per_cm3": 8.2e+20, "conduction_bottom_at": "zone-boundary point k = (0, 0, 1.5)", "distance_to_the_next_conduction_band_eV": 0.01, "hole_mass_mₑ": 1.6, "hole_masses_by_direction_mₑ": {"in the ab plane": 1.3, "along c": 2.7}, "hole_density_of_states_mass_mₑ": 1.7, "effective_density_of_valence_states_at_300_K_per_cm3": 5.4e+19, "valence_top_at": "zone-boundary point k = (0, 0, 1.5)", "distance_to_the_next_valence_band_eV": 0.26}, "structure": {"cell": {"a": 7.902, "c": 17.974}, "sites": [["Tl", "6c", 0, 0, 0.338], ["Pt", "3a", 0, 0, 0], ["U", "9d", 0.5, 0, 0.5], ["O", "18h", 0.1202, 0.8798, 0.9388], ["O", "18h", 0.122, 0.878, 0.1975]], "relaxed_in": "r²SCAN", "starting_structure": "a calculated one from the Alexandria database"}, "ground_state": {"method": "r²SCAN", "program": "dft", "energy_above_hull_meV_per_atom": 65, "magnetic_order": "none"}, "notes_on_the_results": {"notes": ["The gap of these bands, 1.44 eV, is well under HSE06's with spin–orbit coupling, 2.72, so their edges may be other states than the real ones, or have other shapes."], "on_the_method": {"known_error": "We have no test on bands as narrow as its electrons', whose masses depend strongly on the functional, and whose real carriers often hop as small polarons."}}, "run_times": {"this_property": ["r²SCAN single point with band energies (18 atoms, 3×3×3 k-mesh, bands at 31 k-points): 23 s on 4 vCPUs (Intel Xeon).", "r²SCAN single point with band energies, 3 runs (18 atoms, 3×3×3 k-mesh): from 29 s to 43 s (both of those: bands at 320 k-points) on 16 vCPUs (Intel Xeon), summing to 1.8 min.", "BoltzTraP2, band interpolation and Boltzmann transport (18 atoms, 9 bands, 78 irreducible k-points): 4 s on 4 vCPUs (AMD EPYC).", "Together these used 31 vCPU-minutes."]}}